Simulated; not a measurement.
{"formula": "CaSbS2F", "space_group": "P4/nmm", "property": "refractive index and optical absorption", "method": {"name": "r²SCAN+rVV10 by independent particles, moved to HSE06's gap, without excitons, local fields, phonons or spin–orbit coupling", "program": "dft"}, "notes": ["Coordinates of k are in the reciprocal axes of the conventional cell."], "caution": "Some of these results are doubtful; see the notes after them.", "values": {"refractive_index_at_589_nm": null, "onset_of_direct_absorption_at_1_per_μm_eV": null}, "structure": {"origin_choice": 2, "cell": {"a": 3.861, "c": 13.556}, "sites": [["Ca", "2c", 0.25, 0.25, 0.0981], ["Sb", "2c", 0.25, 0.25, 0.6381], ["S", "2c", 0.25, 0.25, 0.3815], ["S", "2c", 0.25, 0.25, 0.8147], ["F", "2a", 0.75, 0.25, 0]], "relaxed_in": "r²SCAN+rVV10", "starting_structure": "a calculated one, made by putting other elements into a structure from the Materials Project or the Crystallography Open Database and relaxing it with the learned potential PET-OMat"}, "ground_state": {"method": "r²SCAN+rVV10", "program": "dft", "energy_above_hull_meV_per_atom": 4, "magnetic_order": "none"}, "notes_on_the_results": {"notes": ["The unshifted direct gap is under 0.15 eV. The dipoles grow as one over that gap, and a shift doesn't shrink them, so the absorption near the edge can be far too high. So none of the figures in these notes is given as a value.", "Optical spectrum by independent particles, in the DFT code with r²SCAN+rVV10, without excitons, local fields, phonons or spin–orbit coupling. Every transition is moved up by 0.15 eV, which makes the least direct gap 0.24 eV, as in HSE06. That is also its band gap.", "The transition across r²SCAN+rVV10's least direct gap, at a point near k = (0.49, 0, 0.44), is allowed: its Kane energy 2|p|²/m is 2.58 eV, as a mean over polarisations (3.9 across c and 0.00 along c).", "Averaged over polarisations, absorption reaches 1 per μm (10⁴ cm⁻¹) at 0.24 eV, which is at the band gap of 0.24 eV, and 10 per μm at 0.61 eV. At 589 nm (2.10 eV) it is 71 per μm.", "Some polarisation reaches 1 per μm at 0.24 eV, and at 2.41 eV all of them do, a spread of 2.17 eV. By axis, it is first reached at 0.24 eV across c and 2.41 eV along c.", "Up to 7 eV, the mean ε₂ has peaks of 25 at 1.7 eV, 6.2 at 3.1 eV and 8.3 at 5.1 eV.", "With the ions held, the mean permittivity is 39.58 in the static limit, for a long-wave index of 6.29 and a birefringence of 4.985. At 589 nm the mean refractive index is 1.67 (1.88 across c and 2.72 along c), with a birefringence of 0.840. That photon's energy lies above the direct gap, so the index there is the real part of a complex one, and can change fast with the wavelength. The mean index doesn't rise from 656 nm to 486, where it is 3.25 and 1.63, so it has no Abbe number.", "Sunlight (AM1.5G) offers 69.0 mA/cm² above the band gap of 0.24 eV, of which a film 500 nm thick on a mirror, with no reflection at its front, absorbs 69.0. With only the radiative loss of a perfect absorber with that gap, the film's efficiency would be 2.8%.", "The shift exceeds the gap that it corrects, so the strength of the absorption near the edge is uncertain. Local fields would lower the index and the absorption most for light polarised perpendicular to its layers. If p, d or f levels of Sb form a band edge, spin–orbit coupling mixes them, which can shrink the spread between polarisations.", "The remaining notes are on the crystal's structure and ground state.", "In r²SCAN+rVV10, a gap as narrow as this crystal's is often half the real one, or less."], "on_the_method": {"known_error": "Our tests don't cover a spectrum that fails its checks."}}, "run_times": {"this_property": ["HSE06 single point with band energies, 4 runs (10 atoms, 98 k-points): from 15 s (bands at 3 k-points) to 27 s (bands at 18 k-points) on 16 vCPUs (AMD EPYC), summing to 94 s.", "r²SCAN+rVV10 single point with independent-particle optics, 2 runs (10 atoms, 243 k-points): 18 s (1 k-point for the optics, 23 empty bands) and 9.7 min (50 empty bands) on 4 vCPUs (AMD EPYC).", "Together these used 65 vCPU-minutes."]}}